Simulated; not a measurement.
{"formula": "La3Pd4Sn4", "space_group": "Immm", "property": "electric field gradients and quadrupole couplings", "method": {"name": "r²SCAN", "program": "our DFT code", "known_error": "In our tests on 74 crystals, 83 quadrupole couplings of various elements lay typically 10% from the measured ones, and within 25% four times in five, though small ones can be far off."}, "notes": ["The gradients are for atoms at rest. Vzz is the tensor's principal value of largest size. A coupling is the size of eQVzz/h, for the isotope's tabulated quadrupole moment Q (Stone, IAEA, INDC(NDS)-0833, 2021). A site's number counts its element's sites in the structure's order.", "Spin–orbit coupling is left out, which can move the gradients at and beside Sn. In our tests it moved some heavy elements' by next to nothing, and Bi's in Bi₂Se₃ by over half."], "caution": "Some of these results are doubtful; see the notes after them.", "structure": {"cell": {"a": 4.422, "b": 7.494, "c": 15.528}, "sites": [["La", "2a", 0, 0, 0], ["La", "4j", 0.5, 0, 0.3797], ["Pd", "4h", 0, 0.196, 0.5], ["Pd", "4i", 0, 0, 0.2183], ["Sn", "8l", 0, 0.3016, 0.3312]], "relaxed_in": "r²SCAN", "starting_structure": "a calculated one from the Alexandria database"}, "values": {"sites": {"La1": {"Vzz_1e21_V_per_m2": -5.23, "asymmetry": 0.93, "Vzz_axis": "along c (towards a neighbouring Pd)", "isotope": "139La", "quadrupole_coupling_size_MHz": 26.1, "highest_NQR_line_MHz": 5.06}, "La2": {"Vzz_1e21_V_per_m2": -7.95, "asymmetry": 0.09, "Vzz_axis": "along a", "isotope": "139La", "quadrupole_coupling_size_MHz": 39.6, "highest_NQR_line_MHz": 8.48}, "Pd1": {"Vzz_1e21_V_per_m2": 10.9, "asymmetry": 0.71, "isotope": "105Pd", "quadrupole_coupling_size_MHz": 174, "highest_NQR_line_MHz": 48.3}, "Pd2": {"Vzz_1e21_V_per_m2": 3.37, "asymmetry": 0.47, "isotope": "105Pd", "quadrupole_coupling_size_MHz": 53.7, "highest_NQR_line_MHz": 15.5}, "Sn": {"Vzz_1e21_V_per_m2": 7.79, "asymmetry": 0.37}}}, "ground_state": {"method": "r²SCAN", "program": "our DFT code", "energy_above_hull_meV_per_atom": 84, "magnetic_order": "none"}, "notes_on_the_results": {"notes": ["The gradient at Pd1 and Pd2 is what is left of large parts that cancel. In our repeats of gradients over 0.3 × 10²¹ V/m² that passed our other checks, our DFT code's and VASP's sizes differed by over a quarter at 3 of 36 sites of Pd and 12 of 55 of Pt.", "At Pd1, Pd2 and Sn, a coarser mesh of k-points may change the gradient by up to a quarter, or by 0.04 × 10²¹ V/m² where it is small.", "Where the asymmetry is near 1, Vzz's sign and axis say little.", "The remaining notes are on the crystal's structure and ground state.", "Another structure of this formula, one built by analogy with a form of La₃Pd₄Ge₄, in space group Immm too but with its atoms arranged differently, lies 49 meV per atom below the crystal."]}, "run_times": {"this_property": ["Our DFT code, r²SCAN single point with electric field gradients, 2 runs (11 atoms): 13 s (432 k-points) and 36 s (800 k-points) on 16 vCPUs (Intel Xeon)."]}}